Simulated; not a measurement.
{"formula": "MgSiO3", "space_group": "P2_1/c", "property": "barrier to an ion's migration", "of": {"ion": "Mg", "charge": 2, "mechanism": "vacancy", "path": "the easiest"}, "method": {"name": "HSE06 in a supercell, on paths from nudged elastic bands in the learned potential PET-MAD", "program": "The DFT code, with UPET 0.3.1 and ASE 3.30 for the paths", "known_error": "In our tests on 21 barriers of charged defects in insulators, nearly all of them vacancies, HSE06 missed the measured one by 0.16 eV on average and was too low in 17, where r²SCAN missed by 0.13 eV."}, "notes": ["The barrier is the least energy, above the lowest form of one isolated vacancy, at which the hops that were found join into an endless path. The energy to make the vacancy, its binding to other defects, and zero-point motion are left out.", "The supercell has 80 atoms and repeats every 9.6 Å, with the crystal's lattice held. The vacancy is made by removing Mg²⁺, against a uniform background charge, so no polaron goes with it. The lattice is r²SCAN's, and HSE06's own could give another barrier. The potential has no notion of charge, so its own energies may be those of another charge.", "The potential's own figures and the size corrections come from structures that the learned potential PET-MAD relaxed and DFT didn't. The potential was trained on r²SCAN, and has no notion of charge.", "Each energy has its own size correction, for the strain between the defect and its periodic copies, which the potential finds in a cell of 320 atoms. By a sum over point charges, the charge's interaction with its copies makes the barrier too high by about 0.6 eV divided by the static permittivity, which wasn't calculated.", "HSE06 samples the supercell's whole zone with one special k-point.", "An element's sites are numbered in the order in which the structure lists them.", "The search follows a limited number of forms and hops, and can miss a lower path.", "Fixed settings of the search for hops, unless a run says otherwise: BFGS relaxes the defect's forms to 0.015 eV/Å or for 150 steps, whichever comes first. Each hop is first relaxed halfway along, in up to 5 of the roomiest ways past the atoms in between. Only hops that may bear on a barrier, and a few more, get a band, by one of those ways. Another way gets one only if its middle lies below that band's top, so a lower way can be missed. A band starts with 5 to 9 images between its ends, and has springs of 1 eV/Å² and the improved tangent. FIRE moves it to 0.3 eV/Å or for 25 steps, and then, with its top image climbing and looser limits for the others, to 0.04 eV/Å or for 80 steps. A band that passes a resting place is split there. A top image that hasn't settled is then moved on its own, by BFGS. A hop is given up if its ends relax to other places, if over 0.12 eV/Å is left on its top image, or if an atom jumps over 2.2 Å between images. In a larger cell BFGS relaxes each form and saddle to 0.01 eV/Å or for 110 steps, with a saddle kept from moving along its band. Any band still running 120 minutes into the search is stopped, and so is any relaxation at 180 minutes.", "Fixed settings of DFT's correction of a hop: it takes up to 10 quasi-Newton steps, which start from the potential's force constants and move no atom over 0.2 Å. They end once the next is predicted to change the energy by under 0.02 eV, or 0.06 after the last that is allowed, and that change is added. A saddle whose first forces reach 0.15 eV/Å (rms) is also tested by a step off it, if any step is left. HSE06 takes its own such steps after the semilocal functional's, from that one's geometry and force constants wherever it has settled the cell.", "The remaining notes are on the crystal's structure and ground state.", "The gap in r²SCAN is typically 20 to 30% too narrow, by our tests."], "structure": {"cell": {"a": 9.375, "b": 8.81, "c": 5.166, "beta": 103.28}, "sites": [["Mg", "4e", 0.2441, 0.0127, 0.4573], ["Mg", "4e", 0.2489, 0.6536, 0.4652], ["Si", "4e", 0.0536, 0.1629, 0.825], ["Si", "4e", 0.4567, 0.159, 0.2527], ["O", "4e", 0.1057, 0.193, 0.1543], ["O", "4e", 0.1239, 0.6604, 0.7474], ["O", "4e", 0.1344, 0.0176, 0.7447], ["O", "4e", 0.3665, 0.6604, 0.1797], ["O", "4e", 0.3769, 0.5009, 0.6979], ["O", "4e", 0.3938, 0.2185, 0.5115]], "relaxed_in": "r²SCAN", "starting_structure": "a measured one from the Crystallography Open Database"}, "values": {"barrier_eV": 1.23, "path_crosses_the_crystal": "along c", "hops_calculated_in_DFT": [{"between": "Mg1 and Mg2", "length_Å": 3.0, "saddle_above_the_lowest_form_eV": 1.21}, {"between": "Mg1 and Mg2", "length_Å": 2.94, "saddle_above_the_lowest_form_eV": 1.23}], "neighbours_of_the_moving_ion": {"at_the_limiting_saddle": "3 O at 1.85 to 2.13 Å, 2 more O at 2.43 to 2.65 Å and 3 Si at 2.78 to 2.99 Å", "nearest_other_atom_there": "O at 2.85 Å", "nearest_O_there_had_they_not_moved": "1.50 to 2.12 Å", "nearest_O_when_it_is_on_its_lattice_site": "6 at 2.01 to 2.17 Å"}, "size_correction_in_the_barrier_eV": -0.19, "by_the_learned_potential_alone": {"barrier_eV": 1.28, "energies_along_the_limiting_hop_without_size_correction_eV": [0.01, 0.49, 1.11, 1.33, 1.47, 1.21, 0.88], "limiting_hop_bows_by_Å": 0.5}}, "ground_state": {"method": "r²SCAN", "program": "dft", "energy_above_hull_meV_per_atom": 0, "magnetic_order": "none"}, "notes_on_the_results": {"notes": ["As the potential relaxes it, without DFT, the vacancy is lowest at Mg1. It is 0.81 eV higher at Mg2.", "For comparison, r²SCAN by the DFT code puts the limiting saddle 1.29 eV above the same form of the vacancy, with the same correction for the cell's size, where HSE06 has 1.23.", "On the vacancy as r²SCAN had relaxed it, HSE06 found forces of 0.09 eV/Å (rms), and took 1 step, which moved atoms by up to 0.03 Å. On the saddle as r²SCAN had relaxed it, HSE06 found forces of 0.12 eV/Å (rms), and took 1 step, which moved atoms by up to 0.05 Å.", "Of 17 candidate hops, the potential has a finished band for 10. With no correction for the cell's size, it has the limiting hop's top at 1.47 eV. The lowest hops that this calculation left to the potential are one from Mg1 to Mg2, of 3.16 Å along b, with its top at 2.14 eV; one from Mg2 to Mg2, of 3.09 Å in the bc plane, at 2.66 eV; one from Mg1 to Mg1, of 4.70 Å, at 3.02 eV. Those with no finished band include one from Mg1 to Mg1, of 4.92 Å along ⟨011⟩, whose roughly relaxed middle lies at 4.27 eV.", "HSE06's barrier was sought only for the easiest path. In the semilocal functional, the easiest path takes 1.29 eV, and joining hops into one network in all three directions takes 3.36 eV, by a calculation that rests partly on structures which only the potential relaxed.", "In the supercell the potential has 1.47 eV for the saddle that limits its own easiest path, and on the same structures, with no atom moved, a second potential, PET-OMat, has 1.56 eV."]}, "run_times": {"this_property": ["HSE06 single point, 7 runs: from 28 s (40 atoms, 12 k-points) to 42 s (79 atoms, 1 k-point, charged cell) on 16 vCPUs (AMD EPYC), summing to 3.9 min.", "r²SCAN single point, 10 runs: from 11 s (40 atoms, 12 k-points) to 22 s (79 atoms, 1 k-point, charged cell) on 4 vCPUs (AMD EPYC), summing to 3.0 min.", "The learned potential PET-MAD, relaxations and nudged elastic bands for a vacancy's hops, then single points of the smaller cell in PET-OMat (79 atoms, at least 10 paths, minima and saddles relaxed again with 319 atoms): 16 min on 16 vCPUs (Intel Xeon).", "The learned potential PET-MAD, finite-difference Hessian to precondition DFT's steps, 3 runs (79 atoms): 63 to 80 s each on 4 vCPUs, summing to 3.7 min.", "Together these used 5.6 vCPU-hours."]}}